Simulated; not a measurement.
{"formula": "Sr2Ir4GeAs3", "space_group": "P-4m2", "property": "electric field gradients and quadrupole couplings", "method": {"name": "r²SCAN", "program": "dft", "known_error": "These runs use's own PAW data, which differ from the ground state's."}, "notes": ["The gradients are for atoms at rest. Vzz is the tensor's principal value of largest size. A coupling is the size of eQVzz/h, for the isotope's tabulated quadrupole moment Q (Stone, IAEA, INDC(NDS)-0833, 2021). A site's number counts its element's sites in the structure's order.", "Spin–orbit coupling is left out, which can move the gradients at and beside Ir. In our tests it moved some heavy elements' by next to nothing, and Bi's in Bi₂Se₃ by over half."], "caution": "Some of these results are doubtful; see the notes after them.", "structure": {"cell": {"a": 4.273, "c": 10.215}, "sites": [["Sr", "2g", 0, 0.5, 0.2554], ["Ir", "1a", 0, 0, 0], ["Ir", "1b", 0.5, 0.5, 0], ["Ir", "2g", 0, 0.5, 0.6227], ["Ge", "1c", 0.5, 0.5, 0.5], ["As", "1d", 0, 0, 0.5], ["As", "2g", 0, 0.5, 0.8649]], "relaxed_in": "r²SCAN", "starting_structure": "a calculated one from the Alexandria database"}, "values": {"sites": {"Sr": {"Vzz_1e21_V_per_m2": 1.26, "asymmetry": 0.99, "isotope": "87Sr", "quadrupole_coupling_size_MHz": 9.31, "highest_NQR_line_MHz": 1.42}, "Ir1": {"Vzz_1e21_V_per_m2": -5.37, "asymmetry": 0.0, "Vzz_axis": "along c", "isotope": "191Ir", "quadrupole_coupling_size_MHz": 106, "highest_NQR_line_MHz": 53.0}, "Ir2": {"Vzz_1e21_V_per_m2": -2.71, "asymmetry": 0.0, "Vzz_axis": "along c", "isotope": "191Ir", "quadrupole_coupling_size_MHz": 53.5, "highest_NQR_line_MHz": 26.8}, "Ir3": {"Vzz_1e21_V_per_m2": 12.0, "asymmetry": 0.09, "Vzz_axis": "at right angles to c", "isotope": "191Ir", "quadrupole_coupling_size_MHz": 237, "highest_NQR_line_MHz": 118}, "Ge": {"Vzz_1e21_V_per_m2": -8.32, "asymmetry": 0.0, "isotope": "73Ge", "quadrupole_coupling_size_MHz": 39.4, "highest_NQR_line_MHz": 6.57}, "As1": {"Vzz_1e21_V_per_m2": -6.85, "asymmetry": 0.0, "isotope": "75As", "quadrupole_coupling_size_MHz": 51.5, "highest_NQR_line_MHz": 25.8}, "As2": {"Vzz_1e21_V_per_m2": -3.88, "asymmetry": 0.38, "isotope": "75As", "quadrupole_coupling_size_MHz": 29.1, "highest_NQR_line_MHz": 14.9}}}, "ground_state": {"method": "r²SCAN", "program": "dft", "energy_above_hull_meV_per_atom": 69, "magnetic_order": "none"}, "notes_on_the_results": {"notes": ["By Löwdin's projections in the DFT code, Ir1's d orbitals hold 8.10 electrons, and dxy + dx²−y² − (dxz + dyz)/2 − dz² is −0.25, with z along the axis of Vzz; Ir2's d orbitals hold 8.10 electrons, and dxy + dx²−y² − (dxz + dyz)/2 − dz² is −0.20, with z along the axis of Vzz; Ir3's d orbitals hold 8.14 electrons, and dxy + dx²−y² − (dxz + dyz)/2 − dz² is +0.06, with z along the axis of Vzz. These counts move charge from anions to cations, so they compare only between sites with like neighbours, and to about 0.03 electron. A positive imbalance makes Vzz more positive, but uneven p orbitals, which aren't counted, often outweigh it.", "The gradient at Ir1, Ir2 and Ir3 is less sure than the known error says.", "At Sr, Ge, As1 and As2, a coarser mesh of k-points may change the gradient by up to a quarter, or by 0.04 × 10²¹ V/m² where it is small.", "Where the asymmetry is near 1, Vzz's sign and axis say little."]}, "run_times": {"this_property": ["r²SCAN single point with electric field gradients (10 atoms, 2,250 k-points): 54 s on 4 vCPUs (Intel Xeon).", "r²SCAN single point with electric field gradients on a coarser k-mesh as a check (10 atoms, 968 k-points): 54 s on 4 vCPUs (Intel Xeon).", "r²SCAN single point (10 atoms, 486 k-points): 44 s on 4 vCPUs (AMD EPYC).", "Together these used 10 vCPU-minutes."]}}